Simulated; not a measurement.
{"material": "amorphous As₁₃Ge₁₀Te₇₇", "nominal_atomic_percent": {"As": 13.0, "Ge": 10.0, "Te": 77.0}, "how_its_cells_were_made": "A learned potential (a NEP) cooled 6 melts of about 100 atoms (starting temperature 1200 K) at 0.7 K/ps, under 0.3 GPa, and another, PET-MAD, annealed them. VASP, in r²SCAN+rVV10 without spin, then relaxed each glass's atoms and volume at 0 K. The melts were cooled under a load, which was chosen to bring six trial glasses near their measured densities. So fast a quench leaves more disorder than a real glass has, and the composition may really crystallise or unmix.", "cell": "Number 5 of 6. One cell's values scatter about the glass's.", "atoms_in_the_cell": {"As": 12, "Ge": 10, "Te": 75}, "structure": {"method": "A learned potential's quench, last relaxed in r²SCAN+rVV10 by our DFT code.", "cubic_cell_side_angstrom": 15.085, "positions_angstrom": {"As": [[8.03, 4.94, 10.71], [9.85, 1.23, 0.94], [2.91, 0.17, 9.28], [9.08, 14.0, 1.38], [8.35, 4.6, 14.41], [11.04, 6.24, 12.76], [9.73, 4.18, 12.35], [14.23, 1.94, 9.34], [1.13, 8.27, 12.04], [8.67, 11.71, 4.52], [13.9, 5.3, 10.88], [11.28, 3.16, 5.59]], "Ge": [[11.03, 6.97, 10.36], [0.26, 1.45, 11.49], [3.41, 7.24, 1.98], [9.77, 13.24, 7.93], [11.82, 11.54, 1.99], [2.96, 14.27, 3.7], [8.99, 4.52, 2.95], [0.94, 0.89, 7.95], [7.71, 7.28, 11.45], [0.38, 10.45, 2.21]], "Te": [[0.63, 4.38, 1.6], [13.5, 7.82, 9.71], [8.26, 13.96, 5.9], [14.29, 2.79, 13.51], [10.96, 5.1, 8.47], [3.81, 3.34, 7.73], [6.18, 10.76, 7.69], [5.06, 14.33, 14.28], [0.9, 8.15, 5.11], [7.08, 0.47, 12.67], [6.26, 10.68, 4.7], [3.52, 6.0, 14.6], [5.93, 3.85, 11.88], [9.66, 6.46, 4.58], [2.08, 9.61, 8.86], [12.73, 1.01, 5.84], [9.6, 9.97, 6.24], [5.38, 3.55, 5.4], [6.2, 9.11, 0.36], [0.69, 12.52, 0.67], [7.2, 1.27, 8.55], [13.46, 10.74, 3.83], [6.01, 7.32, 3.07], [3.69, 11.94, 7.25], [11.38, 15.08, 8.86], [9.97, 9.64, 1.71], [3.74, 1.49, 2.65], [4.38, 14.34, 5.85], [12.93, 11.8, 14.7], [12.87, 4.27, 3.81], [6.47, 4.7, 2.21], [6.7, 7.15, 7.4], [11.12, 13.8, 3.02], [13.83, 9.19, 12.35], [1.63, 2.59, 6.07], [12.58, 6.83, 7.04], [4.13, 3.31, 14.39], [6.86, 10.75, 13.18], [1.85, 1.92, 0.69], [5.26, 8.09, 11.53], [0.4, 13.56, 7.0], [10.69, 0.39, 13.65], [2.44, 10.12, 3.78], [4.32, 5.65, 10.47], [14.39, 1.88, 3.7], [0.0, 8.23, 0.87], [0.63, 5.73, 12.71], [10.88, 12.52, 11.43], [4.34, 7.27, 6.05], [6.29, 14.19, 10.12], [14.82, 14.07, 12.19], [9.16, 8.68, 9.78], [6.45, 11.59, 1.85], [2.85, 1.71, 11.36], [0.16, 4.3, 8.86], [11.62, 11.55, 7.23], [4.55, 12.22, 12.61], [2.12, 8.97, 14.35], [11.51, 7.73, 2.99], [7.49, 2.04, 0.16], [9.23, 2.2, 4.15], [13.23, 0.4, 14.62], [2.56, 6.97, 8.25], [2.41, 5.15, 3.49], [8.47, 12.1, 10.11], [9.5, 1.74, 9.96], [3.52, 12.49, 1.71], [10.54, 10.65, 13.47], [1.45, 13.16, 10.1], [7.06, 14.43, 3.01], [8.97, 7.57, 13.75], [7.62, 4.5, 6.65], [14.99, 9.83, 7.04], [0.37, 13.97, 4.18], [10.51, 4.59, 0.82]]}}, "density": {"method": "The volume that VASP's r²SCAN+rVV10 gave after the learned potential's quench.", "known_error": "It was about 4% under the measured density in 32 chalcogenide glasses and films.", "g_per_cm3": 5.42}, "thermal_conductivity": {"method": "Calculated by the harmonic theory of Allen and Feldman, in r²SCAN+rVV10 without spin, by our plane-wave PAW DFT code. That relaxed the cell's atoms again at its volume, to 0.003 eV/Å, and found its force constants by perturbation theory, at 300 eV and Γ. They were interpolated to 4×4×4 wavevectors. The long-ranged forces of the Born charges are left out in this cell, where the filled and empty levels at that k-point, which may be a defect's, lie within 0.5 eV, and the levels there are smeared by 0.05 eV. A mode's diffusivity sums its couplings to the others by the heat flux, and we gave that sum's delta function a Gaussian's standard deviation of 0.28 meV, which is four spacings of the lower half of the modes. The modes have Bose–Einstein statistics, and the structure is frozen at every temperature. Anharmonicity, the long free paths of sound waves, any electrons' heat and a film's interfaces are left out.", "known_error": "It usually reads low, and it failed its check on changes. For about 35 chalcogenide glasses and films at room temperature, it gave a median of about 0.75 of the measured value, and 0.6 to 1.15 for eight in ten. Most bulk selenides read about 0.7, as did Ge₂Sb₂Te₅, the best-measured film, while one laboratory's films and two Te-rich glasses mostly read high. It followed the changes among bulk Ge–Ga–Se glasses, but among like tellurides it did worse than assuming none. Other temperatures are unchecked, and many such glasses soften or crystallise below 600 K.", "cautions": ["Some of these results are doubtful; see the notes after them."], "at_300_k_w_per_m_k": 0.118, "along_x_y_and_z_at_300_k_w_per_m_k": [0.107, 0.12, 0.127], "by_temperature_w_per_m_k": {"100 K": 0.113, "150 K": 0.116, "200 K": 0.117, "250 K": 0.118, "300 K": 0.118, "400 K": 0.118, "500 K": 0.119, "600 K": 0.119}, "notes_on_the_results": {"cautions": ["In this cell, some interpolated modes away from Γ are imaginary, and are left out."]}}, "run_times": ["r²SCAN+rVV10 relaxation, perturbation theory and Allen–Feldman sums in our DFT code (97 atoms): 2,877 s on 16 vCPUs (AMD EPYC)."]}